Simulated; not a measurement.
{"formula": "HgSe", "space_group": "P6_3/m", "property": "lattice thermal conductivity", "of": {"temperature_K": 600}, "method": {"name": "the phonons' Boltzmann equation by relaxation times, with three-phonon and isotope scattering but none by electrons, and wave-like tunnelling between branches, on forces from r²SCAN+rVV10", "program": "The DFT code and phono3py 4.13, with our own scripts for the force constants", "known_error": "In our tests near 300 K, some in PBEsol, crystals that were too anharmonic for this method or had imaginary modes came out at 0.3 to 4 times the measured value."}, "notes": ["The supercells' electrons are smeared by 0.2 eV, which weakens any anomaly that comes from the Fermi surface.", "The values leave out spin–orbit coupling."], "caution": "Some of these results are doubtful; see the notes after them.", "values": {"conductivity_W_per_m_K": null}, "structure": {"cell": {"a": 10.662, "c": 4.218}, "sites": [["Hg", "6h", 0.0578, 0.361, 0.25], ["Se", "6h", 0.1037, 0.6767, 0.25]], "relaxed_in": "r²SCAN+rVV10", "starting_structure": "a calculated one from the Alexandria database"}, "ground_state": {"method": "r²SCAN+rVV10", "program": "dft", "energy_above_hull_meV_per_atom": 121, "magnetic_order": "none"}, "notes_on_the_results": {"notes": ["The conductivity isn't settled, since the fitted force constants give imaginary phonons, among them one of 7i cm⁻¹ at K (in the Brillouin zone of P6_3/m), moving the atoms mostly along c, with 84% of its kinetic energy on Hg and 16% on Se, which may be the fit's error or a real instability.", "With the imaginary modes simply left out, phono3py gives 0.27 W/(m K) at 600 K, as a mean over directions, with principal values from 0.18 to 0.44. That is by relaxation times and tunnelling, and without four-phonon scattering. It may be far off, and counts as no value. In our test in DFT, five real crystals with modes of up to 110i cm⁻¹ came out at 0.3 to 1.9 times their measured conductivities.", "In r²SCAN+rVV10 the crystal has no gap, or one of under 0.1 eV. Heat that electrons carry, which is most of a good metal's, is left out, and so is their scattering of phonons. In our test, InAs, InSb and black phosphorus, whose calculated gaps are under 0.1 eV, came within 13% of their measured conductivities. Cu, TiC and θ-TaN came within 15% of the lattice's part in published calculations that have that scattering, but W was 4 times as high. Al was about 2 to 3.5 times as high as published even without it. TiN, HfN, TaC and NbC, which were checked for their high values, were 4 to 9 times as high as published lattice parts.", "Its harmonic spectrum, by frozen waves, leaves it unsettled whether any mode is imaginary. The lowest came out at 5i cm⁻¹ at M.", "The remaining notes are on the crystal's structure and ground state.", "The crystal lies 121 meV per atom above another structure of this formula, one from the Materials Project in space group P3_221.", "Another structure of this formula, a measured one (COD 9000047) in space group F-43m, lies 96 meV per atom below the crystal.", "The ground state's bands, in r²SCAN+rVV10, touch or overlap only slightly, and that functional can close a real gap."]}, "run_times": {"this_property": ["Drawing of randomly displaced supercells: 2 s on 4 vCPUs (AMD EPYC).", "r²SCAN+rVV10 single point, 94 runs: from 23 s (36 atoms, 18 k-points) to 2.0 min (60 atoms, 18 k-points) on 16 vCPUs, summing to 85 min.", "phono3py, harmonic phonons, after a fit of force constants to given forces (12 atoms, 735 q-points): 28 s on 16 vCPUs (Intel Xeon).", "phono3py, phonon Boltzmann transport by relaxation times with three-phonon scattering, after a fit of force constants to given forces (12 atoms, 735 q-points): 1.7 min on 16 vCPUs (AMD EPYC).", "Together these used 23 vCPU-hours."]}}